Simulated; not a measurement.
{"formula": "Gd2Zn(SO4)2(TeO3)2", "space_group": "P-1", "property": "magnetic ordering temperature, exchange couplings and magnons", "method": {"name": "r²SCAN fit to collinear orders' energies, with a classical Monte Carlo", "program": "The DFT code and UppASD 6.0.2", "known_error": "Our tests had too few crystals with such spins to give its error."}, "notes": ["These values belong to the calculated collinear order, which may well not be the real one, and another order would have others.", "The couplings are from the energies of collinear orders, with the relaxed crystal held. 18 runs were made, in cells of up to 42 atoms. The k-meshes have 18 to 45 points.", "The model leaves out anisotropy, which can hold a collinear order against a small gain.", "The Curie–Weiss temperature is much rougher than an ordering temperature, and can have the wrong sign where couplings compete.", "A coupling's neighbours are the number of such pairs that an atom of its first site has, on average.", "With the same couplings, quantum spins S would have mean-field and Curie–Weiss temperatures (S + 1)/S times as large as these classical ones.", "The model leaves out the spins' dipolar energy, which matters where they order at a few kelvin.", "The values leave out spin–orbit coupling.", "The remaining notes are on the crystal's structure and ground state.", "The gap in r²SCAN is typically 20 to 30% too narrow, by our tests.", "With spin–orbit coupling a gap in r²SCAN is usually too narrow, so it needn't be nearer the real one than the gap without.", "r²SCAN can choose the wrong magnetic order, or give one to a crystal that really has none."], "caution": "Some of these results are doubtful; see the notes after them.", "values": {"curie_temperature_K": null, "mean_field_temperature_K": null, "curie_weiss_temperature_K": -0.25, "model_keeps_the_order": false, "magnon_bandwidth_meV": null, "mean_spins_with_what_they_induce_μB": {"Gd": 7.0}, "chief_couplings": [{"pair": "Gd–Gd", "distance_Å": 3.85, "neighbours": 1, "J_meV": -0.15}, {"pair": "Gd–Gd", "distance_Å": 4.26, "neighbours": 1, "J_meV": 0.09}, {"pair": "Gd–Gd", "distance_Å": 5.74, "neighbours": 1, "J_meV": 0.0}, {"pair": "Gd–Gd", "distance_Å": 6.92, "neighbours": 1, "J_meV": 0.0}]}, "structure": {"cell": {"a": 5.286, "b": 7.879, "c": 8.147, "alpha": 64.13, "beta": 73.21, "gamma": 85.59}, "sites": [["Gd", "2i", 0.0813, 0.2516, 0.5167], ["Zn", "1a", 0, 0, 0], ["Te", "2i", 0.4837, 0.7293, 0.1587], ["S", "2i", 0.2363, 0.7526, 0.7522], ["O", "2i", 0.1057, 0.5912, 0.7567], ["O", "2i", 0.1281, 0.7721, 0.9303], ["O", "2i", 0.1798, 0.9218, 0.589], ["O", "2i", 0.2503, 0.924, 0.1638], ["O", "2i", 0.253, 0.5627, 0.3921], ["O", "2i", 0.2801, 0.1923, 0.7512], ["O", "2i", 0.4764, 0.2688, 0.281]], "relaxed_in": "r²SCAN", "starting_structure": "a calculated one from the Materials Project"}, "ground_state": {"method": "r²SCAN", "program": "dft", "energy_above_hull_meV_per_atom": 0, "magnetic_order": "ferromagnetic", "kind_of_order_is_decided_in_this_method": false}, "notes_on_the_results": {"notes": ["They are fitted to E = −Σ J e·e over pairs of unit vectors, so a positive J favours parallel spins. There are 7 couplings, out to 7.6 Å, which take in those of longer bonds. Of the couplings, 3 are too small to tell from none, and taken as none. The fit has no separate term for one bond within that reach. The fit misses the energies by 0.00 meV per spin, where those energies span 0.25 meV per spin. One of the orders lies 0.16 meV per spin below the calculated order.", "All of one atom's couplings add up to: Gd −0.06 meV.", "Cooled in UppASD, the model ends in another collinear order, 0.16 meV per spin below this order. In that state the Gd–Gd pairs at 3.85 Å that are parallel in this order have a mean cosine of −1.00, and the Gd–Gd pairs at 6.92 Å that are parallel in this order have a mean cosine of −1.00.", "In a classical Monte Carlo (UppASD) the cooled state orders at 0.17 K, against 0.96 K in mean field. Since that state isn't the collinear order that was calculated, neither of its temperatures is given as a value. In one direction its order has next to no stiffness, since its layers or chains are hardly coupled or since couplings cancel, and a lone layer or chain of such spins never quite orders. So the Monte Carlo's figure is only an estimate: the temperature at which the order spreads across the finite sample that was simulated, or across one of its layers. Whether and where the real crystal orders would depend on its anisotropy and on quantum fluctuations, which are left out.", "The remaining notes are on the crystal's structure and ground state.", "The magnetic order is undecided, since the lowest states are too close to rank with confidence."]}, "run_times": {"this_property": ["r²SCAN single point, 18 runs (spin-polarised): from 12 s (21 atoms, 45 k-points) to 28 s (42 atoms, 24 k-points) on 16 vCPUs (AMD EPYC), summing to 6.0 min.", "UppASD, classical Heisenberg Monte Carlo temperature scan with the model's ground state (2 spins and 4 couplings per cell, supercells of some thousands of spins): 21 s on 16 vCPUs (AMD EPYC).", "Together these used 1.7 vCPU-hours."]}}